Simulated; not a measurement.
{"formula": "SrAu2SnGe", "space_group": "P4/nmm", "property": "Mössbauer parameters", "of": {"nucleus": "119Sn"}, "method": {"name": "r²SCAN", "program": "dft", "known_error": "In our tests its isomer shifts missed 27 measured ones by 0.12 mm/s on average, and its splittings were typically a quarter off, and too large for tin(II)."}, "notes": ["The parameters are for atoms at rest. Velocities are for the γ ray of 23.87 keV. The splitting has the sign of eQVzz, for the excited level's tabulated quadrupole moment Q of −132 mb (Stone, IAEA, INDC(NDS)-0833, 2021).", "The isomer shift is against CaSnO₃ or SnO₂, from the density at the nucleus by a straight line that is fitted to the measured shifts of 27 sites. How well it ranks similar crystals hasn't been tested.", "Spin–orbit coupling is left out, which can move the gradients at and beside Au and Sn. In our tests it moved some heavy elements' by next to nothing, and Bi's in Bi₂Se₃ by over half."], "values": {"sites": {"Sn": {"isomer_shift_mm_per_s": 2.21, "quadrupole_splitting_mm_per_s": 0.87, "Vzz_1e21_V_per_m2": -10.5, "asymmetry": 0, "Vzz_axis": "along c"}}}, "structure": {"origin_choice": 2, "cell": {"a": 4.569, "c": 11.101}, "sites": [["Sr", "2c", 0.25, 0.25, 0.2305], ["Au", "2a", 0.75, 0.25, 0], ["Au", "2c", 0.25, 0.25, 0.6528], ["Sn", "2b", 0.75, 0.25, 0.5], ["Ge", "2c", 0.25, 0.25, 0.8793]], "relaxed_in": "r²SCAN", "starting_structure": "a calculated one from the Open Quantum Materials Database"}, "ground_state": {"method": "r²SCAN", "program": "dft", "energy_above_hull_meV_per_atom": 0, "magnetic_order": "none"}, "notes_on_the_results": {"notes": ["By Löwdin's projections, Sn's valence shell holds 1.53 s and 2.78 p electrons, of which the p orbital along the axis of Vzz holds 1.07 electrons, and the two across it 0.86 each on average. These counts move charge from anions to cations, so they compare only between sites with like neighbours, and to about 0.03 electron. In our tests such counts followed large changes of a gradient, but not always those of about 10%. In a few test crystals an s electron was worth about +3.6 mm/s of shift, and a p electron −0.4."]}, "run_times": {"this_property": ["r²SCAN single point with electric field gradients (10 atoms, 1,620 k-points): 19 s on 16 vCPUs (AMD EPYC).", "r²SCAN single point with electric field gradients (10 atoms, 784 k-points): 38 s on 4 vCPUs (AMD EPYC).", "r²SCAN single point (10 atoms, 384 k-points): 34 s on 4 vCPUs (AMD EPYC).", "Together these used 9.9 vCPU-minutes."]}}